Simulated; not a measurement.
{"formula": "NiPu2O8", "space_group": "C2/m", "property": "band gap", "method": {"name": "HSE06, without phonons or spin–orbit coupling", "program": "dft", "known_error": "We have no test on such magnets, and in our tests on four magnetic dioxides of actinides HSE06 missed the measured gap by 0.3 eV on average."}, "notes": ["The least direct gap is taken within one spin.", "Spin–orbit coupling, which is left out, splits a partly filled f shell, and may change this gap markedly.", "Coordinates of k are in the reciprocal axes of the conventional cell.", "The remaining notes are on the crystal's structure and ground state.", "A partly filled 5f shell has several states in r²SCAN, and a calculation can end in one that is up to 0.1 eV per atom above the lowest, with another gap and another ranking of the magnetic orders.", "r²SCAN puts the filled 5f levels of plutonium too high and the empty ones too low, so the real gap may be much wider than r²SCAN's, as it was by 1.5 to 2 eV in our tests of three dioxides.", "r²SCAN can choose the wrong magnetic order, or give one to a crystal that really has none."], "caution": "The crystal's structure or ground state is in some doubt; see the notes after the results.", "structure": {"cell": {"a": 8.901, "b": 6.422, "c": 4.827, "beta": 102.6}, "sites": [["Ni", "2a", 0, 0, 0], ["Pu", "4i", 0.3445, 0, 0.7286], ["O", "4i", 0.1384, 0, 0.7393], ["O", "4i", 0.4361, 0, 0.2233], ["O", "8j", 0.1462, 0.2101, 0.2423]], "relaxed_in": "r²SCAN", "starting_structure": "a calculated one from the Alexandria database"}, "values": {"band_gap_eV": 2.24, "gap_type": "indirect", "valence_top_at": "zone-boundary point k = (0, 0, 0.5)", "conduction_bottom_at": "Γ", "least_direct_gap_eV": 2.48, "least_direct_gap_at": "Γ", "band_gap_with_spin_orbit_eV": null}, "ground_state": {"method": "r²SCAN", "program": "dft", "energy_above_hull_meV_per_atom": 176, "band_gap_eV": 0.89, "band_gap_with_spin_orbit_eV": 0.64, "magnetic_order": "ferromagnetic", "kind_of_order_is_decided_in_this_method": false}, "notes_on_the_results": {"notes": ["Both edges belong to the majority spin.", "HSE06 with spin–orbit coupling isn't set up here for magnets. The change that the coupling makes in r²SCAN would leave a gap of 1.99 eV, but what it does to this partly filled shell there needn't hold in HSE06.", "The remaining notes are on the crystal's structure and ground state.", "The ground state's moments on plutonium are the spins alone, without the orbital moments that spin–orbit coupling brings. The real moments on plutonium, and their order, may be quite different, or they may vanish.", "The magnetic order is undecided, since the lowest states are too close to rank with confidence.", "The gap depends on the order: in r²SCAN and on the same k-points, another state, with opposed spins and no net moment, has a gap that is 0.26 eV wider."]}, "run_times": {"this_property": ["HSE06 single point with band energies, 2 runs (11 atoms, 60 k-points, bands at 4 k-points, spin-polarised): 2.3 to 3.4 min each on 16 vCPUs (Intel Xeon).", "PBEsol+U single point, 2 runs (11 atoms, 3×3×3 k-mesh, spin-polarised): 13 to 19 s each on 4 vCPUs (Intel Xeon).", "PBEsol+U search for the lowest filling of the orbitals (11 atoms, 3×3×3 k-mesh, spin-polarised, light settings): 37 s on 4 vCPUs (Intel Xeon).", "Together these used 96 vCPU-minutes."]}}